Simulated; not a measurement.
{"formula": "CdAu2I4", "space_group": "I-4", "property": "effective masses", "method": {"name": "r²SCAN+rVV10 without spin–orbit coupling or phonons, as the bare bands' conductivity masses, averaged over each edge's carriers at 300 K", "program": "The DFT code and BoltzTraP2 26.3.1", "known_error": "In our tests against HSE06 with spin–orbit coupling, r²SCAN's mean masses were 8% off for the electrons of 12 semiconductors and 13% off for the holes of nine, which were mostly too light."}, "notes": ["A carrier's mass is the harmonic mean over directions.", "The distance to the next band is the least at one k-point, among the states within 0.1 eV of the edge.", "Spin–orbit coupling on its heavy atoms can change the masses markedly.", "Spin–orbit coupling splits a degenerate valence top, and can make the holes' density-of-states mass lighter.", "The remaining notes are on the crystal's structure and ground state.", "In our tests on compounds of Rh, Ir, Pd, Pt or Au with oxygen or a halogen, the gap in r²SCAN+rVV10 was typically 30 to 50% narrower than HSE06's, which may itself be too wide.", "With spin–orbit coupling a gap in r²SCAN+rVV10 is usually too narrow, so it needn't be nearer the real one than the gap without."], "values": {"electron_mass_mₑ": 0.2, "electron_masses_by_direction_mₑ": {"in the ab plane": 0.19, "along c": 0.2}, "electron_density_of_states_mass_mₑ": 0.19, "effective_density_of_conduction_states_at_300_K_per_cm3": 2e+18, "conduction_bottom_at": "Γ", "distance_to_the_next_conduction_band_eV": 1.65, "hole_mass_mₑ": 1.0, "hole_masses_by_direction_mₑ": {"in the ab plane": 1.1, "along c": 0.93}, "hole_density_of_states_mass_mₑ": 2.2, "effective_density_of_valence_states_at_300_K_per_cm3": 8.1e+19, "valence_top_at": "Γ", "distance_to_the_next_valence_band_eV": 0.0}, "structure": {"cell": {"a": 6.237, "c": 12.673}, "sites": [["Cd", "2a", 0, 0, 0], ["Au", "2b", 0, 0, 0.5], ["Au", "2c", 0, 0.5, 0.25], ["I", "8g", 0.229, 0.2674, 0.6348]], "relaxed_in": "r²SCAN+rVV10", "starting_structure": "a calculated one from the Open Quantum Materials Database"}, "ground_state": {"method": "r²SCAN+rVV10", "program": "dft", "energy_above_hull_meV_per_atom": 123, "magnetic_order": "none"}, "notes_on_the_results": {"notes": ["Two bands meet at the valence top, to within 5 meV."]}, "run_times": {"this_property": ["r²SCAN+rVV10 single point with band energies (7 atoms, 36 k-points, bands at 34 k-points): 55 s on 4 vCPUs (Intel Xeon).", "r²SCAN+rVV10 single point with band energies, 5 runs (7 atoms, 36 k-points): from 15 s (bands at 141 k-points) to 26 s (bands at 159 k-points) on 16 vCPUs (Intel Xeon), summing to 99 s.", "BoltzTraP2, band interpolation and Boltzmann transport (7 atoms, 4 bands, 571 irreducible k-points): 14 s on 4 vCPUs (AMD EPYC).", "Together these used 31 vCPU-minutes."]}}